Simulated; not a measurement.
{"formula": "LiCl", "space_group": "Fm-3m", "property": "the elastic constants, and the bulk, shear and Young's moduli", "method": {"name": "small strains, starting from the crystal as relaxed in r²SCAN+D3", "program": "our DFT code", "run_in": "r²SCAN+D3", "as_run": ["Our DFT code strained the relaxed crystal, in r²SCAN+D3."], "in_general": "The cell is strained slightly along each independent direction, its atoms are relaxed, and the elastic constants are read from the stresses, in the ground state's own method and magnetic order. The moduli are Hill's means for a dense polycrystal at 0 K. They say how a perfect crystal gives at first, and nothing of when it yields or breaks. Our DFT code, VASP or ABINIT gives the forces and stresses, and our own scripts fit the constants to them. Outside our DFT code they also relax the atoms, and they correct VASP's stress for its cutoff."}, "notes": ["Our DFT code strained the relaxed crystal, in r²SCAN+D3."], "values": {"bulk_modulus_in_GPa": 37, "shear_modulus_in_GPa": 27, "Young's_modulus_in_GPa": 64}, "structure": {"cell": {"a": 5.061}, "sites": [["Li", "4a", 0, 0, 0], ["Cl", "4b", 0.5, 0.5, 0.5]], "relaxed_in": "r²SCAN+D3", "starting_structure": "a measured one from the Crystallography Open Database"}, "notes_on_the_results": {"notes": ["Elastic constants in GPa (atoms relaxed under strains of about 1%): C₁₁ = 68.5, C₁₂ = 21.9, C₄₄ = 28.9.", "A polycrystal, by Hill's mean: bulk modulus 37.4 GPa, shear modulus 26.5 GPa, Young's modulus 64.4 GPa, Poisson's ratio 0.21."]}, "run_times": {"this_calculation": ["Our DFT code, r²SCAN+D3 relaxation in a fixed cell for the elastic constants, 2 runs (2 atoms, 8×8×8 k-mesh, 1 step): 2 to 7 s each on 4 vCPUs (Intel Xeon)."]}}